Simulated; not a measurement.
{"material": "amorphous Zn₄₀Ga₂₄Si₂₁Sn₁₅ oxide", "family": "amorphous oxide semiconductors", "design": {"base": "Zn", "second": "Ga", "second_percent": 24, "third": "Sn", "third_percent": 15, "fourth": "Si", "fourth_percent": 21}, "nominal_atomic_percent": {"Ga": 9.68, "O": 59.68, "Si": 8.47, "Sn": 6.05, "Zn": 16.13}, "method": "One cell of this glass, which learned potentials quenched from the melt and DFT then relaxed. One cell's values scatter about the glass's. Springs kept the hot anions from pairing. So fast a quench leaves more disorder than a real glass has, and the composition may really crystallise or unmix. VASP then calculated the cells in r²SCAN+rVV10 at one k-point, without spin. A cell counts as relaxed if no force is over 0.15 eV/Å. A learned potential proposes how the ions follow a strain or a field, and directions in which it slides are pinned. That can leave one cell's modulus a fifth too high. The moduli are Voigt's averages, an upper bound. Neighbours are counted within 1.32 times the cation's usual distance to its three nearest anions, and their means are over the cations. The mean bond length averages each kind of bond's median. The formation energy is from the elements' crystals and molecules, whose runs had their own cutoff and k-meshes, with no correction. The electrons' responses are plain r²SCAN's. ε∞ is from our DFT code, by perturbation theory on a 3×3×3 mesh, with the cells as VASP had relaxed them. The ions' part of κ is VASP's, with Born charges from a finite field at one k-point. The spectrum is VASP's, of independent electrons on a 3×3×3 mesh, with the empty bands raised by HSE06's shift. Tauc's line is fitted where α is 30,000 to 200,000 per cm, and no gap is given where it ends well below the cells' lowest transitions. The index is at 633 nm, from our DFT code's ε∞, with that spectrum's dispersion.", "check_against_measurements": {"summary": "Against measurements on dense films and bulk glasses of oxides and oxynitrides, this method's mean error, and its root-mean-square error in a change, were: density 1% low and 5% (45 cases); Young's modulus 18% low and 21% (29 cases); index 1% high and 3% (34 cases); dielectric constant κ 3% low and 37% (76 cases); Tauc gap 13% low and 23% (31 cases, and 1 with no value). Over amorphous materials of all sorts, they were 1% high and 2% for 50 bond lengths, and 1% high and 13% for 53 coordination numbers. No formation energy or thermal conductivity was compared. Those cases had ε∞ from VASP's finite field at one k-point, so the index and κ with our DFT code's ε∞ haven't been compared with measurements.", "properties": {"density": {"bar": "met", "least_change_taken_as_resolved": "12%"}, "Young's modulus": {"bar": "missed, with an error in a change of 21% (23% among films), against a bar of 11% and 64% for predicting no change", "least_change_taken_as_resolved": "26%"}, "refractive index": {"bar": "missed, with an error in a change of 4.1% among films, against a bar of 3.5% and 19% for predicting no change", "least_change_taken_as_resolved": "7%"}, "dielectric constant κ": {"bar": "missed, with an error in a change of 37% (45% among films), against a bar of 15% and 90% for predicting no change", "least_change_taken_as_resolved": "57%"}, "mean bond length": {"bar": "missed, with an error in a change of 2.7% among films, against a bar of 2% and 22% for predicting no change", "least_change_taken_as_resolved": "4%"}, "mean coordination number": {"bar": "missed, with an error in a change of 13% (15% among films), against a bar of 10% and 69% for predicting no change", "least_change_taken_as_resolved": "17%"}}}, "atoms_in_the_cell": {"Ga": 10, "O": 59, "Si": 8, "Sn": 6, "Zn": 16}, "density_g_per_cm3": 4.871, "youngs_modulus_gpa": 99.81, "mean_coordination": 4.5, "mean_bond_length_angstrom": 1.915, "formation_energy_ev_per_atom": -2.034, "static_dielectric_constant": 10.03, "refractive_index": 1.879, "bulk_modulus_gpa": 96.815, "shear_modulus_gpa": 37.574, "electronic_dielectric_constant": 3.427, "hse06_gap_between_levels_at_gamma_ev": 3.411, "failures": [], "structure_from_the_learned_potential": {"cubic_cell_side_angstrom": 10.836, "positions_angstrom": {"Ga": [[2.916, 2.339, 0.917], [0.946, 4.252, 9.457], [4.45, 9.839, 10.431], [6.138, 10.588, 7.438], [1.752, 0.639, 9.593], [4.176, 1.589, 8.666], [9.72, 10.585, 0.59], [0.426, 8.871, 8.426], [8.507, 1.366, 5.777], [1.201, 8.619, 5.159]], "O": [[4.423, 6.693, 2.122], [1.939, 9.682, 9.049], [7.147, 4.201, 0.111], [9.734, 6.228, 0.844], [7.112, 2.422, 5.194], [2.465, 9.862, 5.847], [3.475, 0.864, 10.602], [6.077, 10.085, 0.43], [4.342, 3.415, 5.994], [2.612, 4.984, 4.779], [9.845, 0.975, 4.54], [7.288, 4.308, 8.026], [8.722, 5.787, 3.726], [6.767, 1.642, 2.143], [8.154, 7.818, 6.06], [7.645, 10.638, 6.23], [5.742, 6.803, 7.36], [10.199, 10.738, 2.289], [3.22, 8.574, 0.345], [9.481, 5.553, 6.879], [8.001, 6.983, 9.231], [4.797, 0.655, 3.642], [0.738, 7.918, 6.887], [9.565, 3.075, 1.683], [1.622, 1.943, 2.096], [8.453, 0.926, 10.686], [1.829, 5.895, 2.398], [3.355, 7.475, 8.184], [6.88, 5.134, 5.588], [5.79, 1.631, 7.678], [0.183, 0.603, 10.488], [10.339, 9.136, 4.501], [0.663, 8.201, 1.407], [6.505, 4.428, 3.028], [6.45, 6.99, 3.815], [9.234, 8.833, 0.177], [7.418, 9.872, 8.7], [1.082, 4.306, 7.596], [5.359, 8.249, 9.587], [2.438, 1.313, 8.002], [0.661, 6.673, 4.715], [0.304, 7.488, 9.729], [2.124, 2.427, 5.056], [1.63, 2.738, 10.318], [4.558, 10.494, 8.605], [5.256, 9.02, 3.014], [4.065, 3.422, 8.858], [4.061, 3.321, 3.321], [7.984, 9.945, 3.556], [0.272, 4.234, 3.669], [5.28, 9.53, 6.012], [10.063, 10.131, 8.078], [9.981, 4.161, 9.667], [4.023, 3.824, 0.614], [2.536, 8.676, 3.699], [9.141, 1.996, 7.382], [2.366, 5.35, 10.0], [6.827, 7.561, 1.23], [4.848, 5.77, 9.693]], "Si": [[1.342, 5.424, 3.865], [9.553, 10.373, 3.709], [4.847, 7.028, 8.648], [3.84, 4.548, 9.97], [5.778, 7.58, 2.434], [7.151, 5.504, 4.026], [10.41, 7.612, 0.39], [3.327, 3.504, 4.74]], "Sn": [[2.546, 7.689, 1.984], [7.202, 8.572, 10.329], [7.627, 6.219, 7.297], [3.987, 9.97, 4.495], [6.189, 3.392, 6.677], [7.828, 2.582, 0.846]], "Zn": [[2.319, 7.405, 9.826], [8.682, 9.236, 7.212], [5.846, 2.396, 3.644], [8.917, 0.712, 8.807], [9.54, 7.142, 4.823], [3.238, 9.393, 7.551], [0.628, 2.262, 3.74], [0.174, 2.274, 0.771], [9.751, 4.893, 2.329], [9.34, 3.833, 7.844], [6.27, 10.643, 2.334], [8.498, 5.371, 10.319], [6.939, 9.028, 4.96], [4.79, 4.752, 2.162], [1.84, 2.722, 6.931], [0.535, 5.997, 6.842]]}}, "structure_relaxed_by_dft": {"cubic_cell_side_angstrom": 10.73, "positions_angstrom": {"Ga": [[3.078, 2.307, 1.388], [0.876, 4.129, 9.4], [4.352, 9.85, 10.456], [6.121, 10.508, 7.46], [1.861, 0.752, 9.727], [4.063, 1.703, 8.272], [9.465, 10.51, 0.429], [0.476, 8.907, 8.393], [8.607, 1.387, 5.719], [1.183, 8.556, 5.126]], "O": [[4.351, 6.511, 2.101], [1.988, 9.645, 9.111], [6.949, 4.258, 0.228], [9.637, 6.127, 0.816], [7.316, 2.528, 5.107], [2.442, 9.826, 5.843], [3.405, 0.784, 0.152], [6.058, 9.957, 0.479], [4.524, 3.16, 5.55], [2.641, 4.758, 4.673], [9.828, 0.873, 4.43], [7.364, 4.223, 7.917], [8.603, 5.764, 3.681], [6.561, 1.681, 2.014], [8.051, 7.811, 6.056], [7.637, 10.663, 6.253], [5.604, 6.617, 7.327], [9.939, 10.637, 2.134], [3.208, 8.456, 0.433], [9.429, 5.695, 6.733], [7.862, 6.843, 9.185], [4.923, 0.626, 3.793], [0.707, 7.929, 6.854], [9.396, 3.065, 1.636], [1.503, 1.758, 2.139], [8.298, 1.031, 10.322], [1.671, 5.772, 2.382], [3.212, 7.372, 8.076], [6.798, 5.151, 5.563], [5.77, 1.682, 7.517], [0.083, 0.672, 10.271], [10.23, 8.969, 4.365], [0.638, 8.12, 1.41], [6.334, 4.398, 3.064], [6.339, 6.988, 3.822], [9.064, 8.717, 0.167], [7.295, 9.589, 8.599], [0.975, 4.239, 7.53], [5.183, 8.217, 9.466], [2.272, 1.356, 7.976], [0.744, 6.534, 4.779], [0.254, 7.456, 9.614], [2.044, 2.233, 5.06], [1.654, 2.715, 10.319], [4.496, 10.563, 8.598], [5.071, 8.934, 2.93], [3.987, 3.5, 8.609], [3.806, 2.954, 3.057], [7.846, 9.84, 3.529], [0.203, 4.113, 3.735], [5.241, 9.423, 6.051], [10.033, 10.17, 7.953], [9.778, 3.961, 9.548], [4.018, 3.75, 0.551], [2.511, 8.56, 3.715], [9.765, 2.108, 7.038], [2.235, 5.307, 9.917], [6.68, 7.354, 1.215], [4.702, 5.737, 9.7]], "Si": [[1.324, 5.272, 3.879], [9.441, 10.198, 3.591], [4.699, 6.946, 8.586], [3.684, 4.475, 9.852], [5.625, 7.489, 2.428], [7.037, 5.501, 3.996], [10.276, 7.543, 0.392], [3.245, 3.238, 4.564]], "Sn": [[2.498, 7.529, 2.018], [7.04, 8.424, 10.237], [7.533, 6.22, 7.262], [3.965, 9.851, 4.508], [6.216, 3.395, 6.528], [7.709, 2.55, 0.754]], "Zn": [[2.267, 7.39, 9.793], [8.631, 9.223, 7.203], [5.812, 2.441, 3.633], [9.511, 1.138, 8.728], [9.483, 6.938, 4.952], [3.234, 9.352, 7.554], [0.535, 2.117, 3.738], [0.188, 2.265, 0.851], [9.674, 4.855, 2.343], [9.399, 3.947, 7.582], [6.237, 10.542, 2.37], [8.422, 5.273, 10.202], [6.877, 8.972, 4.984], [5.408, 4.84, 1.407], [1.2, 2.43, 6.79], [0.692, 6.004, 6.863]]}}, "run_times": ["r²SCAN response to a field in our DFT code, 4 runs (99 to 104 atoms): 26 to 31 s each on one H100."]}